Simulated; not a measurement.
{"material": "amorphous SiO₂/largely crystalline HfO₂ with an oxide layer of 50% Mg and 50% W", "family": "dipole layers between amorphous silica and largely crystalline hafnia", "design": {"dopant": "Mg", "codopant": "W", "share": 50}, "added_cations_1e14_per_cm2": {"Mg": 3.63, "W": 3.63}, "method": "Learned potentials made this structure. NEP89 quenched the two films, and PET-MAD relaxed them, and then, with every mass set to 25 u, melted the middle of the stack at 5000 K, held it at 3200 K for 4.5 ps, cooled it to 1400 K in 9 ps and then to 100 K, and relaxed it. r²SCAN at 500 eV (PAW, Γ point, dipole correction) then relaxed it for up to 12 steps, towards 0.12 eV/Å. Atoms tagged 0 stayed where the potentials put them, and those tagged 2 moved as one body. The undoped stacks' and crystalline oxides' values were calculated beforehand in the DFT code, with the same PAW files. A threshold shift is the vacuum step of a blank, which is the same stack with a layer of HfO₂, less this stack's.", "check_against_measurements": "This method missed its check: for six elements, differences between mean shifts were 0.32 V off, where 0.25 was allowed and predicting no change gives 0.44. That supports a large change's direction, and not its size. The other quantities are unchecked. No measured shift was compared for W.", "limits": "There is no silicon channel, gate metal or fixed charge, and the layer was put at the interface by hand. The potentials have no explicit long-range electrostatics. PET-MAD's energies favour large dipoles more than r²SCAN's do, so it probably exaggerates differences between layers. The slab's free faces can set its gap. The melt's height is fixed by an assumed volume for each oxide, which the added thickness mostly repeats.", "note": "This is one small glass. Its step scatters from glass to glass by 0.6 to 1.2 V, depending on the layer, so only the mean of many is a prediction. A state's shares are as the DFT code divides it among the atoms, and another division would give other shares.", "zero_of_the_shifts": "The blank only adds HfO₂ to HfO₂, which should shift nothing, yet its vacuum step lies 0.26 ± 0.05 V from that of the stack with no layer, for an unknown cause. So the zero of these shifts is unsure by about that much, and those from the blank were mostly more negative than the measured ones. This layer's mean shift is negative from the blank and positive from the stack with no layer, so the calculation doesn't show which way it moves a threshold.", "threshold_shift_of_all_cells_V": {"mean": -0.218, "standard_error": 0.084, "cells": 128, "mean_from_the_stack_with_no_layer": 0.047}, "r2SCAN": {"vacuum_step_hafnia_less_silica_eV": -0.999, "slab_gap_eV": 3.087, "highest_filled_state_shares": {"O": 0.95, "Si": 0.0, "Hf": 0.05, "Mg": 0.0, "W": 0.0}, "lowest_empty_state_shares": {"O": 0.35, "Si": 0.0, "Hf": 0.07, "Mg": 0.0, "W": 0.58}, "threshold_shift_V": 0.251, "largest_force_left_eV_per_angstrom": 0.119, "dopants": {"Mg": {"effective_coordination_number": 4.48, "oxygen_bond_angstrom": 2.051, "share_of_its_oxygens_on_Si": 0.24, "share_of_its_oxygens_on_Hf": 0.59}, "W": {"effective_coordination_number": 4.24, "oxygen_bond_angstrom": 1.815, "share_of_its_oxygens_on_Si": 0.05, "share_of_its_oxygens_on_Hf": 0.63}}, "Si_O_Si_bridges": 46, "oxygens_on_one_Si": 4, "O_O_bonds": 0}, "structure_from_the_learned_potentials": {"cell_angstrom": [10.5, 10.5, 29.0], "elements": "O Si Si O Si Si O O O O O O O O Si Si O Si O O Si O Si O O O O O O O O O Si Si Si Si O Si O O O O O O O O O Si Si Si O O Si O Si Si Si O O Si O Si O O O O O O O O Si O O O O Hf O Hf Hf O O Hf O O Hf O O O O O O O O O Hf O O O O Hf Hf O Hf Hf Hf O O Hf O Hf O O Hf Hf Hf O Hf O Hf Hf O Hf O O O O O O O O O O O O Hf O O Hf O O Hf Hf O O O O O O O O O O O Mg O Mg Mg W O O O O W O W W Mg O", "tags": "001111010100100111101010100001111000001110011111100001000101111000001001212112212111211222221112121212211222212222211212111111122121111222211212111111111111111111111111", "positions_angstrom": [[3.792, 8.636, 7.481], [7.759, 6.128, 5.748], [9.695, 1.064, 9.194], [5.379, 9.538, 12.129], [0.008, 8.732, 8.753], [2.212, 9.527, 10.786], [2.529, 9.743, 5.552], [4.133, 5.202, 9.712], [0.84, 8.974, 7.355], [9.703, 7.334, 8.839], [9.82, 1.981, 7.884], [0.315, 0.647, 5.864], [0.936, 8.847, 10.095], [5.934, 2.507, 5.458], [5.158, 8.145, 8.222], [5.803, 0.583, 11.847], [8.015, 3.422, 11.624], [3.214, 1.042, 8.869], [4.737, 1.582, 12.652], [5.305, 6.587, 7.84], [1.673, 1.805, 11.073], [7.894, 6.068, 7.359], [5.013, 5.375, 11.086], [7.062, 10.428, 5.412], [6.564, 3.132, 9.401], [6.581, 5.103, 5.3], [7.075, 1.338, 7.61], [5.059, 8.904, 5.174], [7.426, 7.683, 5.339], [5.168, 8.33, 9.812], [3.07, 8.441, 11.58], [5.878, 0.792, 10.245], [7.506, 4.144, 10.26], [0.003, 4.905, 5.887], [1.467, 10.311, 6.637], [2.9, 5.617, 5.681], [6.392, 8.9, 7.48], [5.436, 4.038, 5.765], [4.613, 4.166, 12.069], [4.881, 6.779, 11.88], [8.491, 1.391, 10.202], [0.161, 3.307, 5.734], [8.515, 2.015, 5.561], [6.57, 5.375, 10.675], [5.443, 0.58, 17.964], [0.485, 1.392, 10.089], [2.872, 2.159, 10.014], [8.429, 1.847, 11.771], [6.088, 1.669, 8.873], [7.073, 1.446, 5.991], [10.377, 5.223, 7.486], [4.625, 1.343, 8.189], [3.629, 8.592, 5.845], [8.768, 4.816, 9.497], [6.535, 8.962, 5.841], [9.963, 1.967, 6.264], [4.356, 5.309, 8.105], [2.011, 0.316, 11.828], [9.2, 5.596, 5.166], [4.73, 3.16, 13.324], [3.191, 10.135, 9.663], [4.674, 8.284, 11.358], [9.513, 10.006, 8.819], [1.372, 5.433, 5.213], [4.016, 4.548, 5.094], [2.956, 5.472, 7.306], [5.168, 4.098, 7.38], [2.117, 0.875, 7.71], [9.696, 1.638, 12.68], [3.246, 7.139, 5.273], [9.157, 5.873, 8.339], [7.226, 1.004, 12.464], [4.287, 7.426, 23.906], [4.218, 3.805, 20.255], [0.789, 10.24, 23.861], [5.936, 10.136, 19.799], [0.795, 3.998, 20.198], [0.789, 3.62, 22.371], [4.289, 8.872, 22.384], [4.235, 5.249, 15.744], [6.041, 5.035, 21.89], [2.502, 5.147, 19.585], [0.64, 8.739, 16.283], [6.146, 3.381, 18.577], [4.288, 3.62, 22.373], [8.014, 3.738, 20.232], [6.36, 0.693, 15.115], [6.041, 10.285, 21.9], [0.788, 4.986, 23.846], [7.786, 10.24, 23.861], [7.791, 4.987, 23.846], [2.539, 5.034, 21.89], [2.537, 0.966, 18.197], [9.713, 6.347, 17.737], [2.716, 10.199, 19.727], [7.786, 2.182, 23.902], [7.719, 6.192, 19.594], [7.786, 7.427, 23.905], [2.609, 8.826, 18.174], [6.038, 6.282, 23.476], [7.83, 7.693, 18.246], [4.286, 2.18, 23.904], [0.789, 8.874, 22.386], [9.716, 4.705, 16.218], [9.689, 5.19, 19.733], [2.539, 2.506, 22.089], [9.539, 7.759, 22.095], [7.788, 8.873, 22.385], [9.537, 10.286, 21.905], [5.956, 5.034, 19.751], [6.038, 7.759, 22.093], [2.538, 10.286, 21.902], [9.538, 6.281, 23.476], [9.537, 1.039, 23.485], [2.538, 6.282, 23.476], [8.182, 8.266, 16.201], [0.372, 2.558, 14.021], [0.788, 2.182, 23.901], [9.415, 10.262, 19.832], [6.038, 1.035, 23.483], [0.809, 9.426, 20.149], [3.007, 3.757, 16.09], [6.209, 6.405, 17.232], [4.269, 8.981, 20.278], [9.36, 3.888, 18.094], [5.942, 3.616, 14.303], [4.316, 1.007, 20.152], [9.537, 2.507, 22.091], [4.292, 10.238, 23.858], [1.539, 2.799, 12.291], [4.289, 4.986, 23.847], [0.719, 6.566, 19.999], [9.642, 8.954, 13.846], [9.501, 8.873, 18.414], [0.885, 7.713, 18.342], [9.539, 5.034, 21.889], [6.036, 2.507, 22.09], [7.787, 3.621, 22.372], [2.539, 7.76, 22.094], [2.07, 6.191, 17.872], [4.247, 2.312, 18.634], [2.538, 1.037, 23.484], [9.743, 1.497, 18.892], [0.788, 7.426, 23.905], [6.135, 8.597, 18.541], [3.352, 2.991, 14.159], [1.054, 4.009, 15.544], [9.926, 6.315, 14.945], [4.39, 6.174, 19.341], [7.645, 4.635, 15.992], [4.283, 2.241, 16.529], [1.208, 1.108, 14.909], [2.84, 3.735, 18.107], [7.361, 2.508, 15.18], [5.081, 8.95, 16.355], [1.876, 10.456, 16.475], [4.405, 7.717, 18.026], [5.043, 0.188, 16.159], [7.801, 9.064, 20.292], [3.474, 0.052, 15.215], [6.384, 6.667, 14.44], [7.722, 2.007, 17.069], [8.152, 2.469, 18.692], [9.232, 3.117, 14.978], [6.084, 5.514, 15.643], [9.72, 8.085, 15.307], [2.863, 1.011, 13.664], [7.51, 1.052, 19.761]]}, "structure_after_r2SCAN": {"cell_angstrom": [10.5, 10.5, 29.0], "elements": "O Si Si O Si Si O O O O O O O O Si Si O Si O O Si O Si O O O O O O O O O Si Si Si Si O Si O O O O O O O O O Si Si Si O O Si O Si Si Si O O Si O Si O O O O O O O O Si O O O O Hf O Hf Hf O O Hf O O Hf O O O O O O O O O Hf O O O O Hf Hf O Hf Hf Hf O O Hf O Hf O O Hf Hf Hf O Hf O Hf Hf O Hf O O O O O O O O O O O O Hf O O Hf O O Hf Hf O O O O O O O O O O O Mg O Mg Mg W O O O O W O W W Mg O", "tags": "001111010100100111101010100001111000001110011111100001000101111000001001212112212111211222221112121212211222212222211212111111122121111222211212111111111111111111111111", "positions_angstrom": [[3.792, 8.636, 7.481], [7.759, 6.128, 5.748], [9.654, 0.993, 9.134], [5.435, 9.413, 12.108], [-0.005, 8.721, 8.735], [2.19, 9.558, 10.761], [2.529, 9.743, 5.552], [4.148, 5.146, 9.704], [0.84, 8.974, 7.355], [9.715, 7.316, 8.843], [9.82, 1.981, 7.884], [0.315, 0.647, 5.864], [0.916, 8.867, 10.075], [5.934, 2.507, 5.458], [5.158, 8.145, 8.222], [5.795, 0.464, 11.794], [8.169, 3.319, 11.585], [3.208, 1.053, 8.863], [4.634, 1.398, 12.518], [5.305, 6.587, 7.84], [1.585, 1.826, 10.984], [7.894, 6.068, 7.359], [4.949, 5.265, 11.129], [7.062, 10.428, 5.412], [6.547, 3.088, 9.462], [6.581, 5.103, 5.3], [7.075, 1.338, 7.61], [5.059, 8.904, 5.174], [7.426, 7.683, 5.339], [5.128, 8.275, 9.812], [3.042, 8.488, 11.589], [5.892, 0.67, 10.196], [7.522, 4.094, 10.312], [0.003, 4.905, 5.887], [1.467, 10.311, 6.637], [2.9, 5.617, 5.681], [6.392, 8.9, 7.48], [5.436, 4.038, 5.765], [4.456, 4.056, 12.08], [4.75, 6.693, 11.865], [8.422, 1.296, 10.11], [0.161, 3.307, 5.734], [8.515, 2.015, 5.561], [6.535, 5.235, 10.856], [5.45, -0.054, 17.694], [0.478, 1.238, 9.99], [2.818, 2.186, 9.969], [8.442, 1.713, 11.688], [6.094, 1.634, 8.882], [7.073, 1.446, 5.991], [10.377, 5.223, 7.486], [4.625, 1.343, 8.189], [3.629, 8.592, 5.845], [8.707, 4.846, 9.5], [6.535, 8.962, 5.841], [9.963, 1.967, 6.264], [4.356, 5.309, 8.105], [1.979, 0.359, 11.782], [9.2, 5.596, 5.166], [4.535, 2.928, 13.231], [3.199, 10.148, 9.658], [4.63, 8.208, 11.352], [9.449, 9.951, 8.719], [1.372, 5.433, 5.213], [4.016, 4.548, 5.094], [2.956, 5.472, 7.306], [5.168, 4.098, 7.38], [2.117, 0.875, 7.71], [9.719, 1.232, 12.462], [3.246, 7.139, 5.273], [9.157, 5.873, 8.339], [7.169, 1.018, 12.438], [4.319, 6.645, 23.674], [4.256, 3.05, 20.03], [0.821, 9.459, 23.629], [5.949, 9.46, 19.566], [0.775, 3.232, 19.997], [0.821, 2.84, 22.139], [4.321, 8.091, 22.152], [4.171, 4.778, 15.702], [6.073, 4.254, 21.658], [2.482, 4.381, 19.408], [0.626, 8.139, 16.061], [6.169, 2.635, 18.348], [4.32, 2.839, 22.142], [8.047, 2.963, 19.989], [6.199, 0.194, 14.832], [6.073, 9.504, 21.668], [0.82, 4.205, 23.614], [7.818, 9.459, 23.629], [7.823, 4.206, 23.614], [2.571, 4.253, 21.658], [2.564, 0.082, 17.918], [9.629, 5.648, 17.562], [2.741, 9.363, 19.489], [7.818, 1.401, 23.67], [7.728, 5.462, 19.448], [7.818, 6.646, 23.673], [2.678, 7.849, 18.077], [6.07, 5.501, 23.244], [7.848, 7.02, 18.137], [4.318, 1.399, 23.672], [0.821, 8.093, 22.155], [9.593, 4.152, 16.022], [9.683, 4.434, 19.525], [2.571, 1.724, 21.857], [9.571, 6.978, 21.863], [7.82, 8.092, 22.153], [9.569, 9.505, 21.673], [5.967, 4.29, 19.506], [6.07, 6.978, 21.861], [2.57, 9.506, 21.67], [9.57, 5.5, 23.244], [9.569, 0.258, 23.253], [2.57, 5.501, 23.244], [8.156, 7.699, 16.093], [0.352, 2.197, 13.828], [0.82, 1.401, 23.669], [9.466, 9.527, 19.604], [6.07, 0.254, 23.251], [0.838, 8.696, 19.956], [2.838, 3.362, 16.095], [6.227, 5.743, 17.152], [4.341, 8.221, 20.063], [9.363, 3.174, 17.865], [5.797, 3.222, 14.21], [4.306, 0.246, 19.898], [9.569, 1.726, 21.859], [4.324, 9.457, 23.626], [1.272, 2.889, 12.093], [4.321, 4.205, 23.615], [0.785, 5.8, 19.73], [9.49, 8.441, 13.682], [9.594, 8.119, 18.232], [0.915, 6.898, 18.046], [9.571, 4.253, 21.657], [6.068, 1.726, 21.858], [7.819, 2.84, 22.14], [2.571, 6.979, 21.862], [1.95, 5.227, 17.508], [4.226, 1.59, 18.401], [2.57, 0.256, 23.252], [9.767, 0.735, 18.584], [0.82, 6.645, 23.673], [6.151, 7.985, 18.268], [3.157, 2.68, 14.045], [0.932, 3.511, 15.415], [9.81, 5.769, 14.75], [4.356, 5.394, 19.098], [7.542, 3.98, 15.866], [4.132, 1.729, 16.318], [1.172, 0.703, 14.698], [2.692, 2.894, 18.041], [7.27, 1.956, 14.914], [5.121, 8.341, 16.037], [1.725, 9.973, 16.167], [4.508, 6.97, 17.84], [4.974, -0.435, 15.923], [7.838, 8.308, 20.034], [3.373, -0.555, 15.028], [6.377, 6.112, 14.339], [7.774, 1.313, 16.77], [8.186, 1.724, 18.412], [9.135, 2.639, 14.674], [6.021, 4.93, 15.502], [9.642, 7.54, 15.121], [2.886, 0.653, 13.629], [7.555, 0.309, 19.501]]}, "run_times": ["melt and quench of 2 cells with the learned potential PET-MAD, 64 runs (168 atoms): 2,163 to 6,279 s each on 4 vCPUs (AMD EPYC, Intel Xeon).", "r²SCAN relaxation, 128 runs (168 atoms): 108 to 1,215 s each on 16 vCPUs (AMD EPYC, Intel Xeon).", "HSE06 single point, 4 runs (168 atoms): 489 to 774 s each on 16 vCPUs (AMD EPYC)."]}